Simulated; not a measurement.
{"formula": "RbK2CdH5", "space_group": "I4/mcm", "property": "refractive index and optical absorption", "method": {"name": "r²SCAN by independent particles, moved to HSE06's gap, without excitons, local fields, phonons or spin–orbit coupling", "program": "dft", "known_error": "In our tests on 54 crystals with direct gaps over 1.2 eV, it missed the refractive index measured below the gap by 3% on average, while Abbe numbers were about a quarter too high, and absorption near the edge was often only half the measured."}, "notes": ["Coordinates of k are in the reciprocal axes of the conventional cell.", "The remaining notes are on the crystal's structure and ground state.", "The gap in r²SCAN is typically 20 to 30% too narrow, by our tests."], "structure": {"cell": {"a": 7.685, "c": 11.845}, "sites": [["Rb", "4a", 0, 0, 0.25], ["K", "8h", 0.1803, 0.6803, 0], ["Cd", "4b", 0, 0.5, 0.25], ["H", "4c", 0, 0, 0], ["H", "16l", 0.1323, 0.6323, 0.3452]], "relaxed_in": "r²SCAN", "starting_structure": "a calculated one from the Alexandria database"}, "values": {"refractive_index_at_long_wavelengths": 1.7, "electronic_permittivity": 2.89, "refractive_index_at_589_nm": 1.74, "refractive_index_at_589_nm_by_polarisation": {"across c": 1.74, "along c": 1.76}, "birefringence_at_long_wavelengths": 0.025, "birefringence_at_589_nm": 0.028, "abbe_number": 22, "onset_of_direct_absorption_at_1_per_μm_eV": 4.39, "onset_above_band_gap_eV": 0.07, "onset_of_direct_absorption_at_10_per_μm_eV": 5.09, "direct_absorption_at_589_nm_per_μm": 0, "efficiency_of_an_ideal_solar_cell_0.5_μm_thick_by_direct_absorption_percent": 0.0}, "ground_state": {"method": "r²SCAN", "program": "dft", "energy_above_hull_meV_per_atom": 0, "magnetic_order": "none"}, "notes_on_the_results": {"notes": ["Every transition is moved up by 0.60 eV, which makes the least direct gap 4.38 eV, as in HSE06. The band gap in HSE06 is 4.32 eV, and without phonons nothing is absorbed between the two.", "The transition across r²SCAN's least direct gap, at a point near k = (0.29, 0, 0), is weak: its Kane energy 2|p|²/m is 0.45 eV, as a mean over polarisations (0.67 across c and 0.00 along c). The first transition at that point whose mean Kane energy is 1 eV or more lies 0.90 eV higher.", "Some polarisation reaches 1 per μm at 4.38 eV, and at 4.90 eV all of them do, a spread of 0.52 eV. By axis, it is first reached at 4.38 eV across c and 4.90 eV along c.", "Up to 11 eV, the mean ε₂, smoothed by 0.1 eV, has a peak of 5.8 at 6.4 eV.", "The onsets share the error of HSE06's gap. In our tests on crystals other than halides to which it gave 4 to 6 eV, HSE06 missed 14 measured band gaps by 0.4 eV on average, nearly always too narrow, and 28 edges of absorption by as much, either way."]}, "run_times": {"this_property": ["HSE06 single point with band energies (18 atoms, 16 k-points, bands at 4 k-points): 22 s on 16 vCPUs (Intel Xeon).", "r²SCAN single point with independent-particle optics (18 atoms, 75 k-points, 120 bands, k·p interpolation between the k-points): 77 s on 4 vCPUs (Intel Xeon).", "r²SCAN single point with independent-particle optics (18 atoms, 75 k-points, 1 k-point for the optics, 37 empty bands): 24 s on 4 vCPUs (Intel Xeon).", "Together these used 13 vCPU-minutes."]}}